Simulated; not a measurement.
{"formula": "SrRuIrSn2", "space_group": "P4/nmm", "property": "Mössbauer parameters", "of": {"nucleus": "193Ir"}, "method": {"name": "r²SCAN", "program": "dft", "known_error": "These runs use's own PAW data, which differ from the ground state's."}, "notes": ["Spin–orbit coupling is left out, which can move the gradients at and beside Ir and Sn. In our tests it moved some heavy elements' by next to nothing, and Bi's in Bi₂Se₃ by over half."], "structure": {"origin_choice": 2, "cell": {"a": 4.612, "c": 10.537}, "sites": [["Sr", "2c", 0.25, 0.25, 0.2354], ["Ru", "2a", 0.75, 0.25, 0], ["Ir", "2c", 0.25, 0.25, 0.6265], ["Sn", "2b", 0.75, 0.25, 0.5], ["Sn", "2c", 0.25, 0.25, 0.8802]], "relaxed_in": "r²SCAN", "starting_structure": "a calculated one from the Open Quantum Materials Database"}, "values": {"sites": {"Ir": {"isomer_shift_mm_per_s": 0.46, "quadrupole_splitting_mm_per_s": -0.89, "Vzz_1e21_V_per_m2": -5.78, "asymmetry": 0, "Vzz_axis": "along c (towards a neighbouring Sn)"}}}, "ground_state": {"method": "r²SCAN", "program": "dft", "energy_above_hull_meV_per_atom": 92, "magnetic_order": "none"}, "notes_on_the_results": {"notes": ["The parameters are for atoms at rest. Velocities are for the γ ray of 73 keV. The splitting has the sign of eQVzz, for the ground level's tabulated quadrupole moment Q of +751 mb (Stone, IAEA, INDC(NDS)-0833, 2021).", "By Löwdin's projections in the DFT code, Ir's d orbitals hold 8.29 electrons, and dxy + dx²−y² − (dxz + dyz)/2 − dz² is −0.01, with z along the axis of Vzz. These counts move charge from anions to cations, so they compare only between sites with like neighbours, and to about 0.03 electron. A positive imbalance makes Vzz more positive, but uneven p orbitals, which aren't counted, often outweigh it.", "The isomer shift is against Ir metal, from the density at the nucleus by a straight line that is fitted to the measured shifts of 7 sites. So few sites make the known error itself unsure, and five of them are complex ions, which we calculated in salts of our own choice."]}, "run_times": {"this_property": ["r²SCAN single point with electric field gradients (10 atoms, 1,800 k-points): 1.9 min on 4 vCPUs (Intel Xeon).", "r²SCAN single point with electric field gradients on a coarser k-mesh as a check (10 atoms, 784 k-points): 1.7 min on 4 vCPUs (Intel Xeon).", "r²SCAN single point (10 atoms, 384 k-points): 38 s on 4 vCPUs (Intel Xeon).", "Together these used 17 vCPU-minutes."]}}